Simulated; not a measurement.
{"step": "CoCp2* + O* → Co(cyclo[CCHCHCHCH])(Cp)* + OH*", "abbreviations": {"Cp": "cyclopentadienyl, C5H5"}, "face": "Co(0001)", "about": "Part of a network of reactions for the thermal atomic layer deposition of Co on itself. The slab was cut from the crystal at rev-vdW-DF2's lattice (a = 2.478, c = 4.003 Å), and is 6.0 Å thick, with its lowest 50% of atoms held. It's a magnet in rev-vdW-DF2, with up to 1.7 μB on an atom, and the learned potentials that proposed its structures take no spin. In rev-vdW-DF2's tests of this slab with Cl, CO and an adatom, a finer k-mesh than the energies' moved an energy of adsorption by up to 0.02 eV (1.2%), a wider cell (where the site was the same) by 0.01 eV (0.7%), and more held layers by 0.02 eV (0.9%), where the percentages are of those energies' mean size. r²SCAN+rVV10 makes the clean slab a stronger magnet than rev-vdW-DF2 does (1.80 μB an atom against 1.67), and can stand apart on it: counted from CH₄ and H₂, it puts a C atom 0.67 eV higher, against at most 0.13 on the pure metals without spin.", "method": "Plane-wave PAW DFT in our DFT code. rev-vdW-DF2 made the structures and vibrations, from starts that learned potentials proposed, and r²SCAN+rVV10, optB88-vdW and RPBE are single points on those structures. optB88-vdW is close kin to rev-vdW-DF2, so their agreement shows little, and RPBE has no dispersion, so it binds large fragments too weakly. A star marks what is adsorbed. Each fragment is alone in its cell on a clean face, where a film that grows is crowded and rough. Energies are electronic, with no zero-point energy unless they say so. The slab is Co100, with its lowest 50 atoms held, in a cell of 1.33 nm² by 25 Å, with a dipole correction. Its k-mesh is 2×2 shifted for structures and 2×2 shifted for energies, which are extrapolated from a Gaussian smearing of 0.2 eV. Each energy had a search for lower electronic states. rev-vdW-DF2's also tested for a magnet, and the other methods have spin only where it found one. Wavenumbers are with the slab held still, so by the reduced mass the stretch of a bond to one of its atoms is too low, by up to about half where that atom is much the lighter. Reactants and products are each at their lowest found, and apart, from runs that aren't among those timed here. For a metal complex that any cycle doses, a whole silane, H2, O2, O3 and N2O, that is only among the forms in which it lands from the gas. Atoms count as bonded within 1.22 times the sum of their covalent radii plus 0.1 Å, and hollows of different stacking aren't told apart.", "search": "The learned potential PET-MAD began 18 scans and 40 guesses with the bonds half made, and refined the lowest, which it also tried at 24 other places. Another learned potential climbed from 32 copies of the lowest tops. DFT tried 4 of the lowest paths, and a lower one may exist. Moves between sites and conformers are taken to be faster than the step. One calculator jumped between all these structures, which is the likely cause of any warning on its trajectory's energy.", "known_errors": ["Against 15 barriers of small molecules on Ru, Rh, Ir and NiAl, derived from measurements (three are those of functionals that match molecular beams, one of them RPBE), the mean absolute error was 0.41 eV (46% of the mean size) in rev-vdW-DF2, 0.50 (55%) in r²SCAN+rVV10, 0.35 (39%) in optB88-vdW and 0.16 (18%) in RPBE. On average rev-vdW-DF2 put the 7 from the gas 0.56 eV (77%) too low, the 5 splittings on the surface 0.29 eV (31%) too low and the 3 recombinations 0.28 eV (22%) too high. In rev-vdW-DF2, 29 differences between them of over 0.2 eV (0.87 on average) were 58% off, and 86% had the right sign. So rev-vdW-DF2 missed our pass mark (0.2 eV and 25%, with differences under 50% off and 85% right in sign). RPBE met it. Trends between faces are barely tested. No measured case had a halogen, a precursor or a large ligand, or was on Mo or a silicide.", "In all 26 whole reactions that were checked against tabulated enthalpies (of metal halides, carbonyls and RuO₄), all four methods put the way from the gaseous precursor to the film too far uphill, by a mean 1.6 to 1.9 eV a molecule (47% to 57% of the mean size). Their spread doesn't show this error, and how it's shared among the steps is unknown.", "A random 162 steps were searched again on PET-MAD alone, about three times as hard and from another seed. In rev-vdW-DF2 its top was over 0.1 eV lower (about 14% of a typical barrier) in 24, and that much higher in 11. Only 10 of the lower ones were converged saddles that lead to the products, and those were at most 0.5 eV lower.", "As a test of the program alone, VASP made r²SCAN+rVV10 single points on the same structures for 1099 steps of smaller fragments without spin. Its barriers differed from our DFT code's by a mean 0.004 eV (0.6% of their mean size), and by at most 0.03."], "outcome": "The top is a saddle that was converged on DFT's forces, with a negative curvature along its mode. DFT relaxations from its two sides gave the structures before and after it. Those could stop at 0.05 eV/Å, so either may be a shelf and no true minimum.", "top_above_the_reactants_eV": {"rev-vdW-DF2": 0.79, "r²SCAN+rVV10": 0.53, "optB88-vdW": 0.9, "RPBE": 1.11, "range": "0.58 eV, 70% of their mean size (0.37 eV without RPBE)"}, "reaction_energy_eV": {"rev-vdW-DF2": -1.31, "r²SCAN+rVV10": -1.68, "optB88-vdW": -1.15, "RPBE": -0.24, "range": "1.44 eV, 132% of their mean size (0.53 eV without RPBE)", "signs": "agree"}, "rates": {"about": "By transition-state theory, at kT/h over the highest in free energy of the top and the two sides, with no tunnelling, diffusion or count of equivalent paths. Where two fragments meet, a constant is per site, and is to be multiplied by both coverages. The adsorbate's atoms vibrate harmonically on a rigid slab, with imaginary modes and those under 50 cm⁻¹ raised to that, which understates the entropy of what is loosely bound.", "°C": [200, 300, 400], "forward": {"rev-vdW-DF2_zero_point_change_to_the_top_eV": -0.16, "rev-vdW-DF2_prefactor_over_the_top_at_300_°C_per_s": "1.2e+12", "log10_rate_constant_per_s": {"rev-vdW-DF2": [5.3, 6.5, 7.4], "r²SCAN+rVV10": [8.2, 8.9, 9.4], "optB88-vdW": [4.1, 5.6, 6.6], "RPBE": [1.9, 3.7, 5.0], "range": [6.3, 5.2, 4.4], "range_without_RPBE": [4.1, 3.3, 2.8]}}, "backward": {"rev-vdW-DF2_zero_point_change_to_the_top_eV": -0.06, "rev-vdW-DF2_prefactor_over_the_top_at_300_°C_per_s": "7.3e+12", "log10_rate_constant_per_s": {"rev-vdW-DF2": [-8.9, -5.1, -2.5], "r²SCAN+rVV10": [-10.0, -6.0, -3.2], "optB88-vdW": [-8.4, -4.7, -2.1], "RPBE": [-1.0, 1.4, 3.1], "range": [9.0, 7.4, 6.3], "range_without_RPBE": [1.6, 1.3, 1.1]}}}, "in_rev-vdW-DF2": {"apart": {"CoCp2*": "no bond to the slab", "O*": "O to 3 Co", "Co(cyclo[CCHCHCHCH])(Cp)*": "Co to 3 Co; C to 1 Co (×5)", "OH*": "O to 3 Co"}, "along_the_path": {"before": {"eV_against_the_top_on_the_structures_mesh": -0.79, "parting_C14–H15_Å": 1.09, "forming_H15–O22_Å": 2.54, "bonded": "O to 3 Co"}, "top": {"eV_against_the_top_on_the_structures_mesh": 0.0, "parting_C14–H15_Å": 1.43, "forming_H15–O22_Å": 1.3, "bonded": "C to 1 Co; H to 1 Co; O to 3 Co"}, "after": {"eV_against_the_top_on_the_structures_mesh": -0.57, "parting_C14–H15_Å": 2.38, "forming_H15–O22_Å": 0.99, "bonded": "C to 1 Co (×2); C to 3 Co; O to 2 Co"}}, "at_the_top": {"bonds_to_the_slab_Å": {"C14–Co(s)": [2.06], "H15–Co(s)": [1.77], "O22–Co(s)": [1.91, 1.91, 2.14]}, "own_bonds_Å": {"Co1–C2": 2.06, "Co1–C4": 2.06, "C2–C4": 1.43, "Co1–C6": 2.06, "C4–C6": 1.43, "Co1–C8": 2.06, "C6–C8": 1.43, "Co1–C10": 2.06, "C2–C10": 1.43, "C8–C10": 1.43, "Co1–C12": 2.05, "Co1–C14": 2.15, "C12–C14": 1.48, "Co1–C16": 2.05, "C14–C16": 1.48, "Co1–C18": 2.03, "C16–C18": 1.43, "Co1–C20": 2.03, "C12–C20": 1.43, "C18–C20": 1.43}, "bader_charge_e": -0.67, "bader_charges_e": {"Co1": 0.71, "C2": -0.1, "C4": -0.09, "C6": -0.09, "C8": -0.1, "C10": -0.1, "C12": -0.17, "C14": -0.39, "C16": -0.17, "C18": -0.09, "C20": -0.09, "O22": -1.02}, "work_function_eV": {"clean": 5.22, "with_it": 3.53}, "d_band_centre_of_the_bonded_atoms_when_clean_eV": -1.39, "moment_of_the_cell_μB": {"clean": 165.6, "with_it": 165.38}, "largest_move_of_a_slab_atom_Å": 0.11, "wavenumbers_cm-1": "1451i 34 41 52 53 68 133 146 182 194 292 328 339 343 356 383 400 456 472 486 545 562 564 777 784 801 807 811 814 819 831 836 849 884 889 909 958 982 995 998 1031 1041 1043 1043 1071 1110 1148 1241 1243 1294 1332 1335 1357 1377 1404 1406 1430 3086 3087 3129 3131 3134 3141 3144 3146 3155", "structure_Å": "Co1 0.00 0.00 3.95; C2 -1.15 -0.84 5.43; H3 -2.18 -0.57 5.64; C4 -0.73 -1.85 4.50; H5 -1.36 -2.46 3.86; C6 0.70 -1.86 4.49; H7 1.32 -2.48 3.84; C8 1.16 -0.86 5.41; H9 2.20 -0.60 5.60; C10 0.02 -0.24 5.99; H11 0.03 0.58 6.71; C12 -1.16 0.76 2.44; H13 -2.19 0.42 2.36; C14 0.00 0.09 1.80; H15 0.00 -1.33 1.74; C16 1.16 0.75 2.43; H17 2.19 0.41 2.36; C18 0.72 1.79 3.31; H19 1.36 2.46 3.89; C20 -0.71 1.80 3.32; H21 -1.35 2.46 3.89; O22 0.00 -2.59 1.39; Co(s) 0.00 -0.94 0.02; Co(s) -1.28 -3.15 0.09; Co(s) 1.28 -3.15 0.09"}}, "notes": ["CoCp2* is taken as it lands from the gas, with no full bond from its Co to the slab. A form with one may be much lower, and may be the one in which it lands on another face.", "Whatever has over nine atoms other than H is in a wider cell than the rest. Each energy is taken against its own cell's clean slab."], "doubts": ["Some of these results are doubtful; see the notes after them."], "notes_on_the_results": {"doubts": ["Co(cyclo[CCHCHCHCH])(Cp)* changes the cell's moment by -1.1 μB in rev-vdW-DF2, but by +2.0 in r²SCAN+rVV10, so their magnetic states may differ.", "Co(cyclo[CCHCHCHCH])(Cp)* has a ring that lies on the slab, and holds its Co by only one carbon, so it's well on the way to splitting."]}, "run_times": ["a search for a fragment's poses with the learned potential PET-MAD (121 atoms): 1,423 s on 16 vCPUs (Intel Xeon).", "a search for a step's saddles with the learned potential PET-MAD (122 atoms): 4,782 s on 16 vCPUs (Intel Xeon).", "rev-vdW-DF2 search for a saddle and its ends in our DFT code, with the learned potential PET-MAD choosing the steps, 2 runs (122 atoms): 2,590 to 4,246 s each on 16 vCPUs (AMD EPYC).", "rev-vdW-DF2 relaxation of a slab in our DFT code (100 atoms): 225 s on 16 vCPUs (AMD EPYC).", "rev-vdW-DF2 single point on a slab in our DFT code, with a search for lower electronic states, 3 runs (100 to 122 atoms): 415 to 685 s each on 16 vCPUs (AMD EPYC, Intel Xeon).", "r²SCAN+rVV10 single point on a slab in our DFT code, with a search for lower electronic states, 2 runs (100 to 122 atoms): 748 to 836 s each on 16 vCPUs (AMD EPYC, Intel Xeon).", "optB88-vdW single point on a slab in our DFT code, with a search for lower electronic states, 2 runs (100 to 122 atoms): 289 to 665 s each on 16 vCPUs (AMD EPYC, Intel Xeon).", "RPBE single point on a slab in our DFT code, with a search for lower electronic states, 2 runs (100 to 122 atoms): 297 to 631 s each on 16 vCPUs (AMD EPYC, Intel Xeon).", "searches for saddles and their ends with a learned potential, and not DFT (122 atoms): 7 s on one shared H100.", "rev-vdW-DF2 force constants of an adsorbate by finite differences in our DFT code, 4 runs (122 atoms): 1,748 to 2,223 s each on 16 vCPUs (AMD EPYC)."]}